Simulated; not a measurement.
{"formula": "In8Ga", "space_group": "I4/mmm", "property": "optical response and colour of a metal", "method": {"name": "r²SCAN", "program": "dft", "known_error": "In our tests on 21 metals, its reflectance near 633 nm missed the measured one by 4 percentage points in the median, but by 19 to 28 in copper, TiN and AuAl₂, and in an earlier test by 38 in VN."}, "notes": ["The spectrum is that of independent particles, without local fields or spin–orbit coupling. The free electrons' damping isn't calculated, but taken as 0.1 eV. The transitions between bands are smeared by 0.1 eV, and their lifetimes, which would smooth peaks and dips, are left out.", "A reflectance is a flat surface's at normal incidence, and the colour is that of its mirror reflection in daylight. They and ε are means over polarisations. The film is free-standing and has that mean ε, and the sunlight is AM1.5G. The sphere is far smaller than the wavelength, and a value for a range is a mean over photon energy.", "The lowest plasmon is taken as the first energy at which ε₁ rises through zero with an ε₂ under 2, or under 5 if that zero is sharp. The strongest peak of energy loss can lie far higher. Over 8 eV ε₁ often grazes zero, so the plasmon can be many eV wide, and another zero could have counted. Its energy hasn't been tested against measurement."], "structure": {"cell": {"a": 9.781, "c": 4.763}, "sites": [["In", "8h", 0.3367, 0.3367, 0], ["In", "8i", 0.3293, 0, 0], ["Ga", "2a", 0, 0, 0]], "relaxed_in": "r²SCAN", "starting_structure": "a calculated one from the Alexandria database"}, "values": {"unscreened_plasma_energy_of_free_electrons_eV": 9.57, "least_unscreened_plasma_energy_over_polarisations_eV": 9.41, "polarisation_of_plasmon_and_onset": "none, as they are those of the mean ε", "lowest_plasmon_eV": 11.28, "interband_onset_eV": null, "reflectance_percent": {"450 nm": 90, "550 nm": 89, "633 nm": 90, "650 nm": 90}, "permittivity_at_633_nm": {"ε1": -43, "ε2": 17}, "interband_ε2": {"0.5 eV": 80, "0.75 eV": 38, "1 eV": 27, "1.25 eV": 29, "1.5 eV": 42, "2 eV": 15, "3 eV": 4.4, "5 eV": 0.91}, "plasmonic_quality_−ε1/ε2_at_633_nm": 2.6, "colour_CIELAB": {"L*": 96, "a*": 0, "b*": 0, "C*": 0}, "sunlight_absorbed_by_an_opaque_piece_percent": 10, "daylight_through_a_10_nm_film_percent": 13, "width_of_hyperbolic_range_eV": 0.0, "absorption_of_a_small_sphere_in_water_um2_per_um3": {"400 to 700 nm": 3.4, "700 to 1350 nm": 1.1}, "mean_interband_ε2_from_800_to_2500_nm": 37}, "ground_state": {"method": "r²SCAN", "program": "dft", "energy_above_hull_meV_per_atom": 47, "magnetic_order": "none"}, "notes_on_the_results": {"notes": ["The free electrons' plasma energy is 9.57 eV (9.4 across c and 9.9 along c). With the transitions between bands, the lowest plasmon lies at 11.28 eV, where the mean ε₁ rises through zero and ε₂, with the free electrons' part, is 0.06.", "Up to 8 eV, the mean ε₂ of the transitions between bands has a local peak of 43 at 1.5 eV. It is already over 1 at 0.3 eV, the lowest energy that is looked at, so no onset is given. A clear window, in which it stays under 1 just above the plasmon, is looked for only where the plasmon lies under 5 eV.", "Between 0.5 and 5 eV, a small sphere of it in water absorbs with its most prominent peak at 1.48 eV, where its cross-section for each volume is 1.8 μm² per μm³ and ε is −47 + 41i for the polarisation that absorbs most. By 5 eV that cross-section has risen further, to 63. The sphere's plasmon needs ε₁ near −3.5 and a small ε₂."]}, "run_times": {"this_property": ["r²SCAN single point with independent-particle optics (9 atoms, 320 k-points, 80-point k-mesh for the optics, 126 bands, k·p interpolation between the k-points): 1.9 min on 4 vCPUs (AMD EPYC)."]}}